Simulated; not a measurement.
{"formula": "Ba2TiGe2O8", "space_group": "P4bm", "property": "effective masses", "method": {"name": "r²SCAN without spin–orbit coupling or phonons, as the bare bands' conductivity masses, averaged over each edge's carriers at 300 K", "program": "The DFT code and BoltzTraP2 26.3.1"}, "notes": ["A carrier's mass is the harmonic mean over directions.", "The distance to the next band is the least at one k-point, among the states within 0.1 eV of the edge.", "Values are capped at 50 mₑ. A heavier mass is only rough, and the interpolation's noise can make it far too light.", "Coordinates of k are in the reciprocal axes of the conventional cell.", "The remaining notes are on the crystal's structure and ground state.", "A measured crystal that otherwise matches it is reported with a distortion to a lower symmetry, which the calculated one lacks.", "In a wide-gap oxide of Ti, V, Nb, Ta, Mo or W, the gap in r²SCAN is typically 0 to 15% below the measured edge of absorption, by our tests."], "caution": "Some of these results are doubtful; see the notes after them.", "values": {"electron_mass_mₑ": 3.9, "electron_masses_by_direction_mₑ": {"in the ab plane": 3.0, "along c": 11}, "electron_density_of_states_mass_mₑ": 5.2, "effective_density_of_conduction_states_at_300_K_per_cm3": 3e+20, "conduction_bottom_at": "Γ", "distance_to_the_next_conduction_band_eV": 0.0, "hole_mass_mₑ": 4.7, "hole_masses_by_direction_mₑ": {"in the ab plane": 3.2, "along c": "over 50"}, "hole_density_of_states_mass_mₑ": 15, "effective_density_of_valence_states_at_300_K_per_cm3": 1.4e+21, "valence_top_at": "near k = (0.24, 0.24, 0.02)", "distance_to_the_next_valence_band_eV": 0.0}, "structure": {"cell": {"a": 8.762, "c": 5.365}, "sites": [["Ba", "4c", 0.172, 0.672, 0], ["Ti", "2a", 0, 0, 0.4425], ["Ge", "4c", 0.3681, 0.8681, 0.4784], ["O", "2a", 0, 0, 0.7568], ["O", "2b", 0.5, 0, 0.3414], ["O", "4c", 0.3729, 0.8729, 0.7972], ["O", "8d", 0.0806, 0.1985, 0.3296]], "relaxed_in": "r²SCAN", "starting_structure": "a measured one from the Crystallography Open Database"}, "ground_state": {"method": "r²SCAN", "program": "dft", "energy_above_hull_meV_per_atom": 9, "magnetic_order": "none"}, "notes_on_the_results": {"notes": ["Two bands meet at the conduction bottom.", "The valence band comes within 0.02 eV of its top at a point near k = (0.25, 0.25, 0) too.", "Holes, whose edge lies at a point near k = (0.24, 0.24, 0.02): 3.16 mₑ in the ab plane and over 180 along c, with a harmonic mean of 4.70. Their band comes within 0.02 eV of that edge at a point near k = (0.25, 0.25, 0). Their density-of-states mass, with all bands and valleys, is 14.7 mₑ. At the edge's own wavevector, the next band lies 0.32 eV lower. Among the states within 0.1 eV of the edge, that vertical distance falls to zero.", "The remaining notes are on the crystal's structure and ground state.", "The crystal's relaxation began in space group Cmm2 with 26 atoms in the primitive cell, and ended within 0.03 Å of the higher symmetry of space group P4bm."], "on_the_method": {"known_error": "We have no test on bands as narrow as its electrons' and holes', whose masses depend strongly on the functional, and whose real carriers often hop as small polarons."}}, "run_times": {"this_property": ["r²SCAN single point with band energies, 6 runs (26 atoms, 24 k-points): from 11 s (bands at 33 k-points) to 72 s (bands at 320 k-points) on 16 vCPUs (AMD EPYC), summing to 5.1 min.", "r²SCAN single point with band energies (26 atoms, 24 k-points, bands at 1 k-point): 23 s on 4 vCPUs (AMD EPYC).", "BoltzTraP2, band interpolation and Boltzmann transport (26 atoms, 12 bands, 705 irreducible k-points): 12 s on 4 vCPUs (AMD EPYC).", "Together these used 83 vCPU-minutes."]}}